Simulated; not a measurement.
{"formula": "Zr4Ir2N", "space_group": "Fd-3m", "property": "surface energy and work function", "of": {"face": "(1 0 0)", "terminations": ["Zr, with 2 Ir at 0.30 Å beneath it as cut", "4 Zr, with Zr at 0.82 Å beneath it as cut"]}, "method": {"name": "r²SCAN on a slab", "program": "dft", "known_error": "In our r²SCAN tests, work functions were 0.2 eV too low on average and up to 0.7 (37 faces of 16 crystals), and five elements' mean surface energies within 21% of measurement; compounds' are untested."}, "notes": ["The surface stress is rough: in our test on one face of a metal, it went from 0.8 to 1.9 N/m with the mesh and the thickness.", "The cut breaks 25.9 Zr–Zr (3.23 to 3.32 Å), 20.7 Zr–Ir (2.75 to 3.22 Å), 5.2 Ir–Ir (3.19 Å) and 5.2 Zr–N (2.31 Å) bonds per nm², for the two new faces together.", "The slab's two sides differ, so its energy and stress are their means, and any pair of numbers is in the order of the terminations.", "The slab is bare and stoichiometric. A learned potential (PET-OMat) chose its cut and starting positions, from which r²SCAN relaxed it, with its middle held. A reconstruction may have been missed, and no other thickness was tried.", "The values leave out spin–orbit coupling."], "structure": {"origin_choice": 2, "cell": {"a": 12.423}, "sites": [["Zr", "16c", 0, 0, 0], ["Zr", "48f", 0.4414, 0.125, 0.125], ["Ir", "32e", 0.2159, 0.2159, 0.2159], ["N", "16d", 0.5, 0.5, 0.5]], "relaxed_in": "r²SCAN", "starting_structure": "a calculated one from the Materials Project", "slab": {"atoms": 56, "thickness_A": 12.4, "surface_cell": {"a": 8.78, "b": 8.78, "gamma": 90.0}}}, "values": {"mean_surface_energy_J_per_m2": 2.16, "work_function_eV": [3.41, 3.46], "mean_tensile_surface_stress_averaged_over_directions_N_per_m": 2.4, "outer_atoms_move_out_from_slab_middle_A": [{"Zr": -0.16}, {"Zr": -0.19}]}, "ground_state": {"method": "r²SCAN", "program": "dft", "energy_above_hull_meV_per_atom": 0, "magnetic_order": "none"}, "notes_on_the_results": {"notes": ["Another cut of this face gives 2.16 J/m², as the mean of its two sides.", "Another cut of this face gives 2.17 J/m²."]}, "run_times": {"this_property": ["The learned potential PET-OMat, first guess at the structure, which DFT may not use (28 atoms): 14 s on 4 vCPUs (AMD EPYC).", "The learned potential PET-OMat, screening and relaxations of candidate slabs, 4 runs: from 80 s (at most 112 atoms, 1 face) to 2.8 min (at most 112 atoms, 6 faces) on 16 vCPUs, summing to 9.2 min.", "r²SCAN relaxation in a fixed cell, 2 runs (cell with vacuum, 7 steps): 73 s (56 atoms, 25 k-points) and 3.0 min (84 atoms, 15 k-points) on 16 vCPUs (AMD EPYC).", "r²SCAN relaxation in a fixed cell (56 atoms, 25 k-points, cell with vacuum, 8 steps): 9 s on one H100 GPU.", "r²SCAN single point, 4 runs: from 3.1 min (28 atoms, 539 k-points) to 5.0 min (28 atoms, 525 k-points) on 4 vCPUs, summing to 15 min.", "r²SCAN single point, 2 runs (cell with vacuum): 2.7 min (84 atoms, 35 k-points) and 2.8 min (56 atoms, 49 k-points) on 16 vCPUs (AMD EPYC).", "r²SCAN relaxation in a fixed cell (56 atoms, 25 k-points, cell with vacuum, 7 steps): 2.1 min on 16 vCPUs (AMD EPYC).", "r²SCAN relaxation in a fixed cell (56 atoms, 25 k-points, cell with vacuum, 9 steps): 7 s on one H100 GPU.", "r²SCAN single point, 2 runs (56 atoms, 49 k-points, cell with vacuum): 66 to 91 s each on 16 vCPUs (AMD EPYC).", "Together these used 7.3 vCPU-hours and 17 s of an H100.", "These runs were for 5 cuts of its faces together."]}}